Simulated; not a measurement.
{"formula": "C9H6N2O5", "space_group": "P-1", "property": "refractive index and optical absorption", "method": {"name": "r²SCAN+rVV10 by independent particles, moved to HSE06's gap, without excitons, local fields, phonons or spin–orbit coupling", "program": "dft", "known_error": "In our tests on three crystals of molecules or rare-gas atoms the refractive index was 6 to 9% too high, partly because their relaxed cells are denser than the measured ones."}, "notes": ["Local fields, which are strong in a molecule or a molecular ion, would lower the index most along its bonds, and can halve the birefringence, though they hardly changed a carbonate's.", "The onsets rest on HSE06's gap, which is too narrow in such crystals, and leave out excitons, which lower a real edge and so take back much of that error, or reverse it. In our two tests, that gap lay 0.3 and 0.4 eV above the measured edge of absorption.", "Coordinates of k are in the reciprocal axes of the conventional cell.", "The remaining notes are on the crystal's structure and ground state.", "In a crystal of molecules, the gap in r²SCAN+rVV10 was typically 35 to 45% narrower than by G₀W₀ in our tests."], "structure": {"cell": {"a": 5.192, "b": 8.554, "c": 10.281, "alpha": 109.78, "beta": 96.86, "gamma": 92.13}, "sites": [["C", "2i", 0.0214, 0.4223, 0.1824], ["C", "2i", 0.0218, 0.5517, 0.3147], ["C", "2i", 0.1038, 0.8138, 0.0019], ["C", "2i", 0.1076, 0.2718, 0.9736], ["C", "2i", 0.1582, 0.7176, 0.8696], ["C", "2i", 0.2019, 0.4737, 0.606], ["C", "2i", 0.2448, 0.2345, 0.8521], ["C", "2i", 0.2915, 0.0433, 0.6323], ["C", "2i", 0.3622, 0.7419, 0.7912], ["H", "2i", 0.2052, 0.9296, 0.0716], ["H", "2i", 0.2139, 0.9165, 0.5711], ["H", "2i", 0.2467, 0.1277, 0.5752], ["H", "2i", 0.3302, 0.5009, 0.0957], ["H", "2i", 0.5009, 0.0504, 0.6633], ["H", "2i", 0.5121, 0.6288, 0.6073], ["O", "2i", 0.1615, 0.0892, 0.7556], ["O", "2i", 0.176, 0.6741, 0.3666], ["O", "2i", 0.2216, 0.3691, 0.4928], ["O", "2i", 0.4149, 0.3307, 0.8415], ["O", "2i", 0.475, 0.1401, 0.1707], ["N", "2i", 0.1809, 0.414, 0.0858], ["N", "2i", 0.3672, 0.6141, 0.6636]], "relaxed_in": "r²SCAN+rVV10", "starting_structure": "a measured one from the Crystallography Open Database"}, "values": {"refractive_index_at_long_wavelengths": 1.85, "electronic_permittivity": 3.41, "refractive_index_at_589_nm": 1.96, "refractive_index_at_589_nm_by_polarisation": {"at 45° from b": 1.49, "at 37° from a": 1.99, "at 51° from c": 2.31}, "birefringence_at_long_wavelengths": 0.637, "birefringence_at_589_nm": 0.819, "abbe_number": 7.7, "onset_of_direct_absorption_at_1_per_μm_eV": 2.98, "onset_above_band_gap_eV": 0.06, "onset_of_direct_absorption_at_10_per_μm_eV": 3.09, "direct_absorption_at_589_nm_per_μm": 0, "efficiency_of_an_ideal_solar_cell_0.5_μm_thick_by_direct_absorption_percent": 4.7}, "ground_state": {"method": "r²SCAN+rVV10", "program": "dft", "energy_above_hull_meV_per_atom": 219, "magnetic_order": "none"}, "notes_on_the_results": {"notes": ["Every transition is moved up by 0.76 eV, which makes the least direct gap 2.98 eV, as in HSE06. The band gap in HSE06 is 2.92 eV, and without phonons nothing is absorbed between the two.", "The transition across r²SCAN+rVV10's least direct gap, at the zone-boundary point k = (0.5, −0.5, 0), is weak: its Kane energy 2|p|²/m is 0.17 eV, as a mean over polarisations. The first transition at that point whose mean Kane energy is 1 eV or more lies 1.14 eV higher.", "The polarisations' onsets lie close together: their spread, from where one reaches 1 per μm to where all do, is 0.07 eV.", "Up to 10 eV, the mean ε₂, smoothed by 0.1 eV, has 7 peaks, of which the lowest in energy and the most prominent are 2.8 at 3.3 eV, 2.8 at 4.2 eV, 3.7 at 4.9 eV and 1.9 at 7.0 eV.", "Sunlight (AM1.5G) offers 2.3 mA/cm² above the band gap of 2.92 eV, of which a film 500 nm thick on a mirror, with no reflection at its front, absorbs 1.9 by direct transitions. With only the radiative loss of a perfect absorber with that gap, a film's efficiency would be 4.7%.", "The remaining notes are on the crystal's structure and ground state.", "Its volume ends 7% smaller than in the measured structure from which it began. The calculation leaves out thermal and zero-point expansion."]}, "run_times": {"this_property": ["HSE06 single point with band energies (44 atoms, 30 k-points, bands at 7 k-points): 26 s on 32 vCPUs (Intel Xeon).", "r²SCAN+rVV10 single point with independent-particle optics (44 atoms, 48 k-points, 187 bands, k·p interpolation between the k-points): 30 s on 16 vCPUs (AMD EPYC).", "r²SCAN+rVV10 single point with independent-particle optics (44 atoms, 48 k-points, 1 k-point for the optics, 57 empty bands): 30 s on 16 vCPUs (Intel Xeon).", "Together these used 30 vCPU-minutes."]}}